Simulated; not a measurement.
{"formula": "Ba3SmRu2O9", "space_group": "P6_3/mmc", "property": "Mössbauer parameters", "of": {"nucleus": "99Ru"}, "method": {"name": "r²SCAN", "program": "our DFT code", "known_error": "In our tests its isomer shifts missed 11 measured ones by 0.06 mm/s on average, of a range of 1.9."}, "notes": ["The parameters are for atoms at rest. Velocities are for the γ ray of 89.4 keV. The coupling is eQVzz, for the excited level's tabulated quadrupole moment Q of +231 mb (Stone, IAEA, INDC(NDS)-0833, 2021).", "The hyperfine field rests on the calculated magnetic order, leaves out its orbital and dipolar parts, which can be as large, and isn't given as a value. In our tests on two oxides, with parallel spins, it was 0.9 and 2.9 times the measured one.", "The isomer shift is against Ru metal, from the density at the nucleus by a straight line that is fitted to the measured shifts of 11 sites. Four of those are complex ions, which we calculated in salts of our own choice. We haven't compared this nucleus's calculated couplings with measured ones. Any hyperfine field from the 4f moments of Sm is left out.", "The gradients are those of the magnetic state, whose order, uneven filling of the orbitals or slight distortion can give a site a gradient or an asymmetry that the structure's symmetry forbids.", "The gradient at Ru depends on how its open d shell is filled, which spin–orbit coupling, left out here, can change. In our tests on four salts of Fe with nearly degenerate d orbitals, the splittings were mostly 1.6 to 3 times too large.", "The remaining notes are on the crystal's structure and ground state.", "Sm is calculated as trivalent, with its 4f electrons held in the core, so their moment and levels are left out. Its PAW file is pslibrary's, regenerated with an added f projector that was set by agreement with VASP.", "Sm's empty 4f level may really lie below the conduction band, and narrow the gap.", "r²SCAN can choose the wrong magnetic order, or give one to a crystal that really has none."], "caution": "The crystal's structure or ground state is in some doubt; see the notes after the results.", "structure": {"cell": {"a": 5.942, "c": 14.7}, "sites": [["Ba", "2b", 0, 0, 0.25], ["Ba", "4f", "1/3", "2/3", 0.1032], ["Sm", "2a", 0, 0, 0], ["Ru", "4f", "1/3", "2/3", 0.6632], ["O", "6h", 0.5108, 0.0216, 0.25], ["O", "12k", 0.1771, 0.3542, 0.5917]], "relaxed_in": "r²SCAN", "starting_structure": "a measured one from the Crystallography Open Database"}, "values": {"sites": {"Ru": {"isomer_shift_mm_per_s": -0.06, "quadrupole_coupling_mm_per_s": -0.76, "Vzz_1e21_V_per_m2": -9.86, "asymmetry": 0.08, "Vzz_axis": "along c", "contact_hyperfine_field_T": null}}}, "ground_state": {"method": "r²SCAN", "program": "our DFT code", "energy_above_hull_meV_per_atom": 0, "magnetic_order_without_4f_moments": "antiferromagnetic"}, "notes_on_the_results": {"notes": ["At Ru the calculation gives a contact hyperfine field of size 43.2 T.", "By Löwdin's projections, Ru's d orbitals hold 6.10 electrons, and dxy + dx²−y² − (dxz + dyz)/2 − dz² is −0.25, with z along the axis of Vzz. These counts move charge from anions to cations, so they compare only between sites with like neighbours, and to about 0.03 electron. A positive imbalance makes Vzz more positive, but uneven p orbitals, which aren't counted, often outweigh it.", "The remaining notes are on the crystal's structure and ground state.", "Without a U, the gap in r²SCAN of a compound with moments on an open d shell can be several times too narrow.", "The ground state leaves out spin–orbit coupling, which is strong on Ru, and can change or remove the moments, and with them the order and any gap."]}, "run_times": {"this_property": ["Our DFT code, r²SCAN single point with electric field gradients (60 atoms, 72 k-points, spin-polarised): 2.0 min on 16 vCPUs (AMD EPYC).", "Our DFT code, r²SCAN single point (60 atoms, 72 k-points, spin-polarised): 4.0 min on 16 vCPUs (AMD EPYC).", "Together these used 97 vCPU-minutes."]}}